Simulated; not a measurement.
{"formula": "Rb2TbYS4", "space_group": "P2/m", "property": "relaxed structure and formation energy", "method": {"name": "r²SCAN+rVV10", "program": "our DFT code"}, "notes": ["A learned potential took the relaxation's first steps, and DFT finished it. No distortion of lower symmetry was looked for, except any that an order of spins or orbitals brings, so the crystal may be unstable against one.", "The hull is built from a list of measured and predicted phases of these elements, in the same method. Most of those were relaxed by a learned potential and then loosely by DFT, which in a few left the potential's cell as it was.", "A label such as Rb1 counts that element's sites, in the structure's order.", "The formation energy is relative to bcc Rb, hcp Tb (taken without spin, though weak 5d moments would lower that metal by about 20 meV per atom in r²SCAN with 4f frozen), hcp Y (ferromagnetic in r²SCAN+rVV10, unlike the real metal; the moments lower that metal by about 40 meV per Y atom) and orthorhombic S₈.", "Our list of phases has no other structure of this formula, so none was compared.", "Tb is calculated as trivalent, with its 4f electrons held in the core, so their moment and levels are left out. Its PAW file is pslibrary's, regenerated with an added f projector that was set by agreement with VASP.", "Holding 4f in the core leaves false steps in formation energy from one lanthanide to the next. The energy above the hull mostly cancels these steps. A frozen 4f shell overstates the lanthanides' contraction. In our r²SCAN tests against measured cells, insulators' volumes were typically 2% too large with Pr or Nd and 1 to 2% too small with Dy to Tm, against 0.5% too large with Y, La or Lu.", "The gap in r²SCAN+rVV10 is usually too narrow, but the 4f levels that are left out, above all Pr's and Tb's, can really lie inside a wide gap, and make the real one narrower still."], "values": {"formation_energy_eV_per_atom": -2.18, "energy_above_hull_meV_per_atom": 0, "band_gap_eV": 2.61, "gap_is_direct": true, "least_direct_gap_eV": 2.61, "density_g_per_cm3": 4.2, "volume_Å3_per_atom": 27.06, "magnetic_order_without_4f_moments": "none", "dimensions_of_bonding": 3, "is_polar": false, "nearest_neighbours_Å": {"Y–S": 2.76, "Tb–S": 2.77, "Rb–S": 3.3}, "neighbours": {"Rb1": "6 S at 3.30 Å [RbS₆ octahedron, angles 76 to 104°]", "Rb2": "6 S at 3.30 Å [RbS₆ octahedron, angles 76 to 104°]", "Tb": "6 S at 2.77 Å [TbS₆ octahedron, angles 86 to 94°]", "Y": "6 S (2 at 2.76 and 4 at 2.77 Å) [YS₆ octahedron, angles 86 to 94°]", "S1": "1 Y at 2.76 Å, 2 Tb at 2.77 Å and 3 Rb at 3.30 Å", "S2": "2 Y at 2.77 Å, 1 Tb at 2.77 Å and 3 Rb at 3.30 Å"}, "lowest_mixture_of_other_formulas": [{"formula": "RbTbS2", "space_group": "R-3m", "share_of_atoms": 0.5, "formation_energy_eV_per_atom": -2.179, "structure_is_from": "the Materials Project"}, {"formula": "RbYS2", "space_group": "R-3m", "share_of_atoms": 0.5, "formation_energy_eV_per_atom": -2.182, "structure_is_from": "the Materials Project"}], "energy_above_that_mixture_meV_per_atom": 0}, "structure": {"cell": {"a": 7.019, "b": 4.052, "c": 7.962, "beta": 107.09}, "sites": [["Rb", "1a", 0, 0, 0], ["Rb", "1e", 0.5, 0.5, 0], ["Tb", "1f", 0, 0.5, 0.5], ["Y", "1g", 0.5, 0, 0.5], ["S", "2m", 0.2321, 0, 0.6945], ["S", "2n", 0.2693, 0.5, 0.3058]], "relaxed_in": "r²SCAN+rVV10", "before_relaxation": {"source": "a calculated one from the Alexandria database", "space_group": "P2/m", "cell": {"a": 7.088, "b": 4.092, "c": 8.046, "beta": 107.06}, "sites": [["Rb", "1a", 0, 0, 0], ["Rb", "1e", 0.5, 0.5, 0], ["Tb", "1f", 0, 0.5, 0.5], ["Y", "1g", 0.5, 0, 0.5], ["S", "2m", 0.2313, 0, 0.6925], ["S", "2n", 0.27, 0.5, 0.3077]]}}, "notes_on_the_results": {"notes": ["Through its 6 S, Tb shares edges with 2 Tb and 4 Y. Through its 6 S, Y shares edges with 4 Tb and 2 Y. That count leaves out Rb.", "No moments survive from a start with parallel spins.", "The band gap is direct, at Γ. The conduction bands are as low at the zone-boundary point k = (0.5, 0.5, −0.5), to within 0.01 eV. Here k is in the reciprocal axes of the conventional cell."], "on_the_method": {"known_error": "On compounds with a large volume per atom in our tests, it missed measured formation enthalpies by 0.06 eV per atom and volumes by 1.7% on average. Its competing phases and elements may have used any of our builds. Put on one zero, their energies agreed within 0.13 meV per atom in nine of ten, but about one magnetic run in fifty ended in another state."}}, "run_times": {"relaxation_and_ground_state": ["The learned potential PET-OMat, first guess at the structure, which DFT may not use (8 atoms): 7 s on 4 vCPUs (AMD EPYC).", "Our DFT code, r²SCAN+rVV10 single point, 2 runs (8 atoms): 7 s (168 k-points) and 21 s (48 k-points, spin-polarised) on 4 vCPUs.", "Our DFT code, r²SCAN+rVV10 relaxation (8 atoms, 48 k-points, 4 steps): 8 s on 4 vCPUs (AMD EPYC).", "Our DFT code, r²SCAN+rVV10 single point with band energies (8 atoms, 48 k-points, bands at 98 k-points): 7 s on 16 vCPUs (Intel Xeon).", "Our DFT code, r²SCAN+rVV10 single point with band energies (8 atoms, 48 k-points, bands at 20 k-points): 4 s on 4 vCPUs (AMD EPYC).", "Together these used 5.0 vCPU-minutes."]}}